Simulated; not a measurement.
{"formula": "Sr4ZnRe2O12", "space_group": "R-3m", "property": "refractive index and optical absorption", "method": {"name": "r²SCAN by independent particles, moved to HSE06's gap, without excitons, local fields, phonons or spin–orbit coupling", "program": "dft", "known_error": "In our tests on 54 crystals with direct gaps over 1.2 eV, it missed the refractive index measured below the gap by 3% on average, while Abbe numbers were about a quarter too high, and absorption near the edge was often only half the measured."}, "notes": ["If p, d or f levels of Re form a band edge, spin–orbit coupling mixes them, which can brighten a weak or forbidden transition, though not one that parity forbids, and can shrink the spread between polarisations.", "The onsets share the error of HSE06's gap. In our tests on 25 oxides of early transition metals to which it gave 2 to 4 eV, HSE06 missed the measured gap, mostly an edge of absorption, by 0.4 eV on average, and was usually too wide.", "Coordinates of k are in the reciprocal axes of the conventional cell.", "The remaining notes are on the crystal's structure and ground state.", "The gap of an oxide of Zn, Cd, In or tetravalent Sn in r²SCAN is often half the real one."], "caution": "Some of these results are doubtful; see the notes after them.", "structure": {"cell": {"a": 5.545, "c": 26.838}, "sites": [["Sr", "6c", 0, 0, 0.1318], ["Sr", "6c", 0, 0, 0.2922], ["Zn", "3a", 0, 0, 0], ["Re", "6c", 0, 0, 0.4213], ["O", "18h", 0.1582, 0.8418, 0.6227], ["O", "18h", 0.1622, 0.8378, 0.4566]], "relaxed_in": "r²SCAN", "starting_structure": "a calculated one from the Materials Cloud three-dimensional crystals database, as copied in the data set Massive Atomic Diversity"}, "values": {"refractive_index_at_long_wavelengths": 2.26, "electronic_permittivity": 5.12, "refractive_index_at_589_nm": 2.38, "refractive_index_at_589_nm_by_polarisation": {"across c": 2.4, "along c": 2.35}, "birefringence_at_long_wavelengths": 0.039, "birefringence_at_589_nm": 0.047, "abbe_number": 13, "onset_of_direct_absorption_at_1_per_μm_eV": 3.34, "onset_above_band_gap_eV": 0.06, "onset_of_direct_absorption_at_10_per_μm_eV": 3.52, "direct_absorption_at_589_nm_per_μm": 0, "efficiency_of_an_ideal_solar_cell_0.5_μm_thick_by_direct_absorption_percent": 2.1}, "ground_state": {"method": "r²SCAN", "program": "dft", "energy_above_hull_meV_per_atom": 7, "magnetic_order": "none"}, "notes_on_the_results": {"notes": ["Every transition is moved up by 0.97 eV, which makes the least direct gap 3.30 eV, as in HSE06. The band gap in HSE06 is 3.28 eV, and without phonons nothing is absorbed between the two.", "The transition across r²SCAN's least direct gap, at a point near k = (0.41, 0, 0.97), is forbidden or nearly so: its Kane energy 2|p|²/m is under 0.01 eV. The first transition at that point whose mean Kane energy is 1 eV or more lies 2.14 eV higher.", "Some polarisation reaches 1 per μm at 3.33 eV, and at 3.44 eV all of them do, a spread of 0.11 eV. By axis, it is first reached at 3.33 eV across c and 3.44 eV along c.", "Up to 10 eV, the mean ε₂, smoothed, has peaks of 7.6 at 4.8 eV and 5.2 at 8.9 eV.", "Spin–orbit coupling, which is left out, narrows the least direct gap by 0.06 eV, and may move the onsets by as much."]}, "run_times": {"this_property": ["HSE06 single point with band energies (19 atoms, 32 k-points, bands at 3 k-points): 24 s on 16 vCPUs (AMD EPYC).", "r²SCAN single point with independent-particle optics, 2 runs (19 atoms, 108 k-points): 21 s (1 k-point for the optics, 57 empty bands) and 12 min (84 empty bands) on 4 vCPUs (AMD EPYC).", "Together these used 56 vCPU-minutes."]}}